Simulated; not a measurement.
{"formula": "InSb2Te", "space_group": "P4/mmm", "property": "plasma frequency and Fermi velocity", "method": {"name": "r²SCAN+rVV10", "program": "The DFT code and BoltzTraP2 26.3.1", "known_error": "In our tests on 28 metals, its plasma frequencies missed the measured ones by 13% in the median and were mostly too high, most of all in the magnets Fe and FeSn, at 1.7 and 2.6 times the measured."}, "notes": ["BoltzTraP2 interpolated the bands from 1056 irreducible k-points. The sums over the Fermi surface are at 300 K, without spin–orbit coupling. The plasma frequency is Drude's, unscreened. All electrons are taken to have one mean free path λ, which isn't calculated. Correlations that make electrons heavier are left out."], "structure": {"cell": {"a": 4.377, "c": 6.096}, "sites": [["In", "1a", 0, 0, 0], ["Sb", "1b", 0, 0, 0.5], ["Sb", "1d", 0.5, 0.5, 0.5], ["Te", "1c", 0.5, 0.5, 0]], "relaxed_in": "r²SCAN+rVV10", "starting_structure": "a calculated one from the Alexandria database"}, "values": {"plasma_frequency_eV": 7.96, "rms_fermi_velocity_1e5_m_per_s": 13.3, "resistivity_times_mean_free_path_1e-16_ohm_m2": 10.7, "lowest_plasma_frequency_eV": 7.67, "highest_plasma_frequency_eV": 8.5, "resistivity_times_mean_free_path_along_best_axis_1e-16_ohm_m2": 9.61, "resistivity_times_mean_free_path_along_worst_axis_1e-16_ohm_m2": 11.3}, "ground_state": {"method": "r²SCAN+rVV10", "program": "dft", "energy_above_hull_meV_per_atom": 74, "magnetic_order": "none"}, "notes_on_the_results": {"notes": ["The plasma frequency is 7.67 eV in the ab plane and 8.50 along c, with a root mean square of 7.96. On their own k-mesh, these sums have 0.40 states per eV and atom at the Fermi level.", "The resistivity times λ is 11.3 × 10⁻¹⁶ Ω m² in the ab plane and 9.61 along c, with a harmonic mean of 10.7."]}, "run_times": {"this_property": ["r²SCAN+rVV10 single point with band energies, 2 runs (4 atoms, 392 k-points): 12 s (bands at 75 k-points) and 14 s (bands at 168 k-points) on 4 vCPUs (AMD EPYC).", "r²SCAN+rVV10 single point with band energies, 5 runs (4 atoms, 392 k-points): from 8 s (bands at 320 k-points) to 14 s (bands at 1,056 k-points) on 16 vCPUs (AMD EPYC), summing to 49 s.", "BoltzTraP2, band interpolation and Boltzmann transport, 4 runs (4 atoms): from 9 s (3 bands, 75 irreducible k-points) to 15 s (4 bands, 1,056 irreducible k-points) on 4 vCPUs (AMD EPYC), summing to 46 s.", "Together these used 18 vCPU-minutes."]}}